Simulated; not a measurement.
{"formula": "Cs2Pt3NpS6", "space_group": "Fmmm", "property": "electric field gradients and quadrupole couplings", "method": {"name": "r²SCAN+rVV10", "program": "dft", "known_error": "In our tests on 74 crystals, none a known magnet or with a U, 83 quadrupole couplings lay typically 10% from the measured ones, but small ones can be far off, and in four salts with nearly degenerate d orbitals Fe's Mössbauer splittings were mostly 1.6 to 3 times too large."}, "notes": ["The gradients are for atoms at rest. Vzz is the tensor's principal value of largest size. A coupling is the size of eQVzz/h, for the isotope's tabulated quadrupole moment Q (Stone, IAEA, INDC(NDS)-0833, 2021). A site's number counts its element's sites in the structure's order.", "Spin–orbit coupling is left out, which can move the gradients at and beside Pt and Np. In our tests it moved some heavy elements' by next to nothing, and Bi's in Bi₂Se₃ by over half.", "The gradients are those of the magnetic state, whose order, uneven filling of the orbitals or slight distortion can give a site a gradient or an asymmetry that the structure's symmetry forbids. Where it makes a site's atoms differ, the largest is given. An NQR line leaves out the hyperfine field of that order, which would split it.", "The remaining notes are on the crystal's structure and ground state.", "A partly filled 5f shell has several states in r²SCAN, and a calculation can end in one that is up to 0.1 eV per atom above the lowest, with another gap and another ranking of the magnetic orders.", "The ground state's moments on neptunium are the spins alone, without the orbital moments that spin–orbit coupling brings. The real moments on neptunium, and their order, may be quite different, or they may vanish.", "r²SCAN puts the filled 5f levels of neptunium too high and the empty ones too low, so the real gap may be much wider than r²SCAN's.", "With spin–orbit coupling a gap in r²SCAN+rVV10 is usually too narrow, so it needn't be nearer the real one than the gap without.", "r²SCAN+rVV10 can choose the wrong magnetic order, or give one to a crystal that really has none."], "caution": "Some of these results are doubtful; see the notes after them.", "values": {"sites": {"Cs1": {"Vzz_1e21_V_per_m2": 1.93, "asymmetry": 0.93, "isotope": "133Cs", "quadrupole_coupling_size_MHz": 0.16, "highest_NQR_line_MHz": 0.031}, "Cs2": {"Vzz_1e21_V_per_m2": 3.51, "asymmetry": 0.13, "isotope": "133Cs", "quadrupole_coupling_size_MHz": 0.291, "highest_NQR_line_MHz": 0.062}, "Pt1": {"Vzz_1e21_V_per_m2": null}, "Pt2": {"Vzz_1e21_V_per_m2": null}, "Np": {"Vzz_1e21_V_per_m2": null}, "S1": {"Vzz_1e21_V_per_m2": -11.7, "asymmetry": 0.27, "Vzz_axis": "at 82° to its shortest bond (to Pt)", "isotope": "33S", "quadrupole_coupling_size_MHz": 19.6, "highest_NQR_line_MHz": 9.92}, "S2": {"Vzz_1e21_V_per_m2": -11.9, "asymmetry": 0.23, "Vzz_axis": "at 81° to its shortest bond (to Pt)", "isotope": "33S", "quadrupole_coupling_size_MHz": 20.0, "highest_NQR_line_MHz": 10.1}}}, "structure": {"cell": {"a": 9.731, "b": 14.958, "c": 17.008}, "sites": [["Cs", "8f", 0.25, 0.25, 0.25], ["Cs", "8h", 0, 0.1975, 0], ["Pt", "8g", 0.3317, 0, 0], ["Pt", "16n", 0.1649, 0, 0.1594], ["Np", "8i", 0, 0, 0.3294], ["S", "16m", 0, 0.1068, 0.1974], ["S", "32p", 0.1894, 0.1068, 0.4]], "relaxed_in": "r²SCAN+rVV10", "starting_structure": "a guess, made by putting other elements into another crystal's structure, and relaxing or resizing it with learned potentials"}, "ground_state": {"method": "r²SCAN+rVV10", "program": "dft", "energy_above_hull_meV_per_atom": 0, "magnetic_order": "antiferromagnetic"}, "notes_on_the_results": {"notes": ["In 10²¹ V/m², Vzz comes out as +8.58 (asymmetry 0.27) at Pt1 and +10.6 (asymmetry 0.41) at Pt2. That isn't given as a value, since it's what is left of large parts that cancel, on which our codes have disagreed.", "In 10²¹ V/m², Vzz comes out as −9.33 (asymmetry 0.48) at Np. That isn't given as a value, since the f shell may be partly filled, and this calculation can't be relied on for which of its orbitals are filled.", "By Löwdin's projections, S1's p orbital along the axis of Vzz holds 1.65 electrons, and the two across it 1.43 each on average; S2's p orbital along the axis of Vzz holds 1.64 electrons, and the two across it 1.42 each on average. These counts move charge from anions to cations, so they compare only between sites with like neighbours, and to about 0.03 electron. In our tests such counts followed large changes of a gradient, but not always those of about 10%.", "Where the asymmetry is near 1, Vzz's sign and axis say little."]}, "run_times": {"this_property": ["r²SCAN+rVV10 single point with electric field gradients (24 atoms, 72 k-points, spin-polarised): 49 s on 16 vCPUs (AMD EPYC).", "r²SCAN+rVV10 single point (24 atoms, 72 k-points, spin-polarised): 61 s on 16 vCPUs (AMD EPYC).", "Together these used 29 vCPU-minutes."]}}